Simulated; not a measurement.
{"step": "Si2H6* + F* → SiH3SiH2* + HF*", "face": "IrSi(011)", "about": "Part of a network of reactions for the thermal atomic layer deposition of IrSi on itself. The slab was cut from the crystal at rev-vdW-DF2's lattice (a = 5.556, b = 3.295, c = 6.265 Å), and is 7.4 Å thick, with its lowest 50% of atoms held and Si outermost. In rev-vdW-DF2 it had the lowest surface energy, by only 1 to 3%, of 38 endings of 9 low-index faces that aren't polar, each in its smallest cell, at chemical potentials midway between those of the film's equilibria with its two neighbouring solids. In rev-vdW-DF2's tests of this slab with Cl, CO and an adatom, a finer k-mesh than the energies' moved an energy of adsorption by up to 0.03 eV (1.6%), and more held layers by 0.07 eV (4.1%), where the percentages are of those energies' mean size.", "method": "Plane-wave PAW DFT in our DFT code. rev-vdW-DF2 made the structures and vibrations, from starts that learned potentials proposed, and r²SCAN+rVV10, optB88-vdW and RPBE are single points on those structures. optB88-vdW is close kin to rev-vdW-DF2, so their agreement shows little, and RPBE has no dispersion, so it binds large fragments too weakly. A star marks what is adsorbed. Each fragment is alone in its cell on a clean face, where a film that grows is crowded and rough. Energies are electronic, with no zero-point energy unless they say so. The slab is Ir48Si48, with its lowest 48 atoms held, in a cell of 1.57 nm² by 25 Å, with a dipole correction. Its k-mesh is 2×2 shifted for structures and 2×2 shifted for energies, which are extrapolated from a Gaussian smearing of 0.2 eV. Each energy had a search for lower electronic states. rev-vdW-DF2's also tested for a magnet, and the other methods have spin only where it found one. Wavenumbers are with the slab held still, so by the reduced mass the stretch of a bond to one of its atoms is too low, by up to about half where that atom is much the lighter. Reactants and products are each at their lowest found, and apart, from runs that aren't among those timed here. For a metal complex that any cycle doses, a whole silane, H2, O2, O3 and N2O, that is only among the forms in which it lands from the gas. Atoms count as bonded within 1.22 times the sum of their covalent radii plus 0.1 Å, and hollows of different stacking aren't told apart.", "search": "The learned potential PET-MAD began 36 scans and 80 guesses with the bonds half made, and refined the lowest, which it also tried at 24 other places. Another learned potential climbed from 32 copies of the lowest tops. DFT tried 3 of the lowest paths, and a lower one may exist. Moves between sites and conformers are taken to be faster than the step. One calculator jumped between all these structures, which is the likely cause of any warning on its trajectory's energy.", "known_errors": ["Against 15 barriers of small molecules on Ru, Rh, Ir and NiAl, derived from measurements (three are those of functionals that match molecular beams, one of them RPBE), the mean absolute error was 0.41 eV (46% of the mean size) in rev-vdW-DF2, 0.50 (55%) in r²SCAN+rVV10, 0.35 (39%) in optB88-vdW and 0.16 (18%) in RPBE. On average rev-vdW-DF2 put the 7 from the gas 0.56 eV (77%) too low, the 5 splittings on the surface 0.29 eV (31%) too low and the 3 recombinations 0.28 eV (22%) too high. In rev-vdW-DF2, 29 differences between them of over 0.2 eV (0.87 on average) were 58% off, and 86% had the right sign. So rev-vdW-DF2 missed our pass mark (0.2 eV and 25%, with differences under 50% off and 85% right in sign). RPBE met it. Trends between faces are barely tested. No measured case had a halogen, a precursor or a large ligand, or was on Mo or a silicide.", "A random 162 steps were searched again on PET-MAD alone, about three times as hard and from another seed. In rev-vdW-DF2 its top was over 0.1 eV lower (about 14% of a typical barrier) in 24, and that much higher in 11. Only 10 of the lower ones were converged saddles that lead to the products, and those were at most 0.5 eV lower.", "As a test of the program alone, VASP made r²SCAN+rVV10 single points on the same structures for 1099 steps of smaller fragments without spin. Its barriers differed from our DFT code's by a mean 0.004 eV (0.6% of their mean size), and by at most 0.03."], "outcome": "On the lowest proposed path DFT couldn't converge this step's saddle, so the barrier is only an estimate, which may be too high or too low. The top is no stationary point: DFT relaxed it with its reacting coordinates held where PET-MAD's path was highest, and with springs on any other bond within the adsorbate that was about to part. Its distances from the slab were held too, as a first relaxation slid away from that point or was otherwise unsound. ", "in_rev-vdW-DF2": {"apart": {"Si2H6*": "H to 1 Ir", "F*": "F to 1 Si", "HF*": "no bond to the slab", "SiH3SiH2*": "Si to 2 Ir; Si to 1 Ir and 1 Si; H to 1 Si"}, "at_the_top": {"bonds_to_the_slab_Å": {"F9–Si(s)": [1.62]}, "own_bonds_Å": {"Si1–H2": 1.5, "Si1–H3": 1.5, "Si1–H4": 1.53, "Si1–Si5": 2.37, "Si5–H6": 1.53, "Si5–H7": 1.5, "Si5–H8": 1.5}, "bader_charge_e": -0.83, "bader_charges_e": {"Si1": 2.0, "H2": -0.65, "H3": -0.63, "H4": -0.58, "Si5": 1.8, "H6": -0.64, "H7": -0.64, "H8": -0.64, "F9": -0.87}, "work_function_eV": {"clean": 4.95, "with_it": 4.88}, "largest_move_of_a_slab_atom_Å": 0.2, "structure_Å": "Si1 0.00 0.00 2.74; H2 0.27 1.41 2.29; H3 -0.44 0.06 4.17; H4 -1.16 -0.58 1.94; Si5 2.08 -1.13 2.87; H6 3.21 -0.58 1.98; H7 2.03 -2.59 2.60; H8 2.60 -0.92 4.27; F9 -3.26 -0.31 1.80; Si(s) -3.45 -0.33 0.19"}}, "notes": ["Si2H6* is taken as it lands from the gas, with no full bond from its Si to the slab. A form with one may be much lower, and may be the one in which it lands on another face.", "Another path has a saddle in rev-vdW-DF2, at +1.37 eV from this top."], "run_times": ["a search for a fragment's poses with the learned potential PET-MAD (104 atoms): 330 s on 16 vCPUs (Intel Xeon).", "a search for a step's saddles with the learned potential PET-MAD (105 atoms): 3,924 s on 16 vCPUs (Intel Xeon).", "rev-vdW-DF2 search for a saddle and its ends in our DFT code, with the learned potential PET-MAD choosing the steps, 3 runs (105 atoms): 597 to 6,382 s each on 16 vCPUs (AMD EPYC, Intel Xeon).", "rev-vdW-DF2 relaxation of a slab in our DFT code (96 atoms): 55 s on 16 vCPUs (AMD EPYC).", "rev-vdW-DF2 single point on a slab in our DFT code, with a search for lower electronic states, 3 runs (96 to 105 atoms): 29 to 266 s each on 16 vCPUs (AMD EPYC).", "r²SCAN+rVV10 single point on a slab in our DFT code, with a search for lower electronic states, 2 runs (96 to 105 atoms): 116 to 425 s each on 16 vCPUs (AMD EPYC, Intel Xeon).", "optB88-vdW single point on a slab in our DFT code, with a search for lower electronic states, 2 runs (96 to 105 atoms): 31 to 60 s each on 16 vCPUs (AMD EPYC, Intel Xeon).", "RPBE single point on a slab in our DFT code, with a search for lower electronic states, 2 runs (96 to 105 atoms): 21 to 26 s each on 16 vCPUs (AMD EPYC).", "searches for saddles and their ends with a learned potential, and not DFT (105 atoms): 10 s on one shared H100.", "rev-vdW-DF2 relaxation of a held top in our DFT code, with the learned potential PET-MAD choosing the steps (105 atoms): 324 s on 16 vCPUs (Intel Xeon).", "rev-vdW-DF2 force constants of an adsorbate by finite differences in our DFT code, 2 runs (105 atoms): 531 to 548 s each on 16 vCPUs (AMD EPYC, Intel Xeon)."]}